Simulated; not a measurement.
{"title": "an adsorbed WF₃ taking F from the terrace, and leaving as WF₄, on W(110) with 9 F on the cell's terrace", "sort": "a metal adatom's uptake of a ligand, and its desorption", "process": "chemical etching, by neutral molecules or atoms in a vacuum, with no ions, light or solvent", "equation": "*WF₃ + *F → WF₄(g)", "notation": "A star marks an atom or group that is bound to the metal, and (g) one molecule in the gas. The adatom is written with every ligand that touches it, whether or not that also touches the terrace.", "surface": "W(110), with one W adatom as *WF₃, and 9 further F on the terrace in each cell (8.0 per nm²). A learned potential relaxed 240 arrangements, and DFT 3 of the lowest that have just those ligands on the adatom, a further F near it and a whole terrace. The lowest that kept those ligands and the terrace in DFT began the search for paths. But the energies count from a form that r²SCAN+rVV10 puts about 0.13 eV lower. It came from a later check, which compared the minima that DFT had already met with any new ones that a learned potential proposed and DFT relaxed, with the further F at any distance. Another may be lower still.", "series": [{"series": "A metal's adatom takes a ligand from the terrace and desorbs (the element that it takes: F; the atoms of that element that it already has: 3; its other ligands, which are O atoms: 0; the atoms of that element on the cell's terrace: 9)", "what_changes": "the metal and its face", "here": "W on W(110)"}, {"series": "A metal's adatom takes a ligand from the terrace and desorbs (the metal and its face: W on W(110); the element that it takes: F; its other ligands, which are O atoms: 0; the atoms of that element on the cell's terrace: 9)", "what_changes": "the atoms of that element that it already has", "here": 3}, {"series": "A metal's adatom takes a ligand from the terrace and desorbs (the metal and its face: W on W(110); the element that it takes: F; the atoms of that element that it already has: 3; the atoms of that element on the cell's terrace: 9)", "what_changes": "its other ligands, which are O atoms", "here": 0}, {"series": "A metal's adatom takes a ligand from the terrace and desorbs (the metal and its face: W on W(110); the element that it takes: F; the atoms of that element that it already has: 3; its other ligands, which are O atoms: 0)", "what_changes": "the atoms of that element on the cell's terrace", "here": 9}], "method": {"slab": "The slab was cut from the bulk crystal, with 4 atomic layers. The lowest 2 are held at the bulk's places. For this record DFT relaxed all but the 32 held atoms of the slab's 77 (W₆₅F₁₂), in a periodic cell of 10.95 by 10.95 Å at 109° (1.13 nm²) that is 22.5 Å high.", "dft": "Plane-wave PAW DFT, with a cutoff of 570 eV (around which the plane waves fade out), a 3×3 mesh of k-points centred on Γ, Gaussian smearing of 0.2 eV and a dipole correction. Each gas is one molecule in a box, at the same cutoff. Structures were converged on r²SCAN+rVV10's own forces, to 0.03 eV/Å unless a doubt says otherwise, by our optimiser, in which a learned potential only chooses the next point. Each energy is then a single point with a search for lower electronic states, magnetic ones included. The values in rev-vdW-DF2 and RPBE are such single points on r²SCAN+rVV10's structures, and not those methods' own minima or saddles. RPBE has no dispersion term, so can put a state that dispersion binds, as it does a large adsorbed molecule, far too high. The values on a finer k-mesh are single points on the same structures.", "search": "Paths were searched with the potential PET-MAD (PET-MAD-S 1.6, learned from r²SCAN without spin), with D3(BJ) added. From 8 choices of reacting atoms it relaxed 445 poses with the bonds half made, tried to climb from 58 of them to saddles, and drove the bonds from 40 other starts, and found 51 paths, repeats included. The choices were of these sorts: with F pulled along the terrace; with F pulled off the terrace. 7 of the lowest paths were then tried in DFT. Each saddle has a negative curvature in DFT, and was followed down on both sides. A lower path, or another reaction altogether, may exist. Beside those counts, a second search from 71 new starts, with another learned potential, offered DFT two further paths. DFT's choice at that stage came from it. A further search with the first potential set a terrace's F down all around the group, and pulled it in from 8 places where it came to rest. DFT found no sound and clearly lower path from those. The path from those searches leaves out a move of over 1 Å on the terrace. So a learned potential tried 366 hops, turns and uptakes, in search of a whole route, with any minima that the terrace's symmetry or an exchange of like atoms relates taken as one. DFT sized 2 routes, by a few steps of relaxation at new minima, and across the proposed modes of new saddles. The record gives the best that DFT then followed, with each saddle converged and followed down on both sides. Not every saddle's vibrations were calculated, and at those without, only a few directions were tested for a second negative curvature.", "zero_point_terms": "They are harmonic, from the vibrations of 9 atoms at and around the reacting bonds, with all the others held.", "warnings": "The optimiser's points go through the program's interface for dynamics, which can warn of a trajectory's energy whenever the search jumps to an unrelated structure. A real change of electronic state at a given structure shows against its single point, and is then listed as a doubt."}, "known_errors": ["This sort of step hasn't been checked against measurements. In a related check of 14 measured bonds of H, O, Cl and I atoms to metals, r²SCAN+rVV10 overbound by a mean 12% (28% in the four with a halogen), where RPBE erred by 5%.", "In 25 such steps whose site and path were searched again, from other seeds and harder, the barrier moved by a mean 0.09 eV (16%). It fell by 0.1 to 0.2 eV in four, and rose by 0.1 to 0.5 eV in six. ", "Energies are electronic ones, extrapolated to no smearing, with no zero-point, thermal or entropy terms and no spin–orbit coupling. They hold for this slab and coverage, and the slab's size wasn't varied for this case.", "The adatom stands for one that a step edge, an ion or earlier etching has supplied, and the cost of making it isn't included. Real metals often etch through a thicker reacted layer, or as dimers and trimers, which weren't calculated."], "doubts": ["Some of these results are doubtful; see the notes after them."], "reacting_bonds": {"mechanism_searched": "The adatom binds one more F, which may also stay bound to the terrace. The path ends at the adsorbed WF₄, if that has a minimum, and the desorption is then given only as an energy.", "bonds_to_form": ["W65–F73"], "bonds_free_to_break_or_stay": ["W54–F73", "W58–F73"]}, "outcome": "Three saddles were found on the path. The step's largest rise is from the surface before the step to the products apart. At the path's end the new ligand is on 1 terrace atom.", "values": [{"quantity": "barrier", "definition": "The energy of saddle 3 less that of the surface before the step. It's the path's largest rise from a minimum to a later saddle.", "eV": {"r²SCAN+rVV10": 0.97, "rev-vdW-DF2": 0.91, "RPBE": 0.98, "r²SCAN+rVV10 on a finer k-mesh": 0.99}, "agreement": "The slab's 2 methods with dispersion span 0.06 eV, or 6% of r²SCAN+rVV10's value.", "zero_point_term_to_add_eV": {"r²SCAN+rVV10": -0.02}}, {"quantity": "reverse barrier", "definition": "The energy of saddle 3 less that of the path's end. It's the largest such rise on the way back from the path's end, from a minimum that has the new bond, and before any clearly lower one that lacks it.", "eV": {"r²SCAN+rVV10": 0.89, "rev-vdW-DF2": 0.81, "RPBE": 0.88, "r²SCAN+rVV10 on a finer k-mesh": 0.89}, "agreement": "The slab's 2 methods with dispersion span 0.08 eV, or 9% of r²SCAN+rVV10's value.", "zero_point_term_to_add_eV": {"r²SCAN+rVV10": -0.03}}, {"quantity": "largest rise", "definition": "Each method's own largest rise from one state to a later one, between the reactants and the products, among the states that it calculated. In r²SCAN+rVV10 it's from the surface before the step to the products apart.", "eV": {"r²SCAN+rVV10": 5.08, "rev-vdW-DF2": 4.14, "RPBE": 2.76, "r²SCAN+rVV10 on a finer k-mesh": 5.04}, "agreement": "The slab's 2 methods with dispersion span 0.94 eV, or 19% of r²SCAN+rVV10's value.", "zero_point_term_to_add_eV": {"r²SCAN+rVV10": -0.03}}, {"quantity": "reaction energy", "definition": "The energy of the products apart less that of the surface before the step. It's negative where the step releases energy. The surface after is the lowest of 3 relaxed forms.", "eV": {"r²SCAN+rVV10": 5.08, "rev-vdW-DF2": 4.14, "RPBE": 2.76, "r²SCAN+rVV10 on a finer k-mesh": 5.04}, "agreement": "The slab's 2 methods with dispersion agree on the sign, and span 0.94 eV, or 19% of r²SCAN+rVV10's value. RPBE, without dispersion, has the same sign as r²SCAN+rVV10.", "zero_point_term_to_add_eV": {"r²SCAN+rVV10": -0.03}}, {"quantity": "reaction energy before anything leaves", "definition": "The energy of the path's end less that of the surface before the step. The path's end may not be the adsorbed product's lowest form.", "eV": {"r²SCAN+rVV10": 0.08, "rev-vdW-DF2": 0.1, "RPBE": 0.1, "r²SCAN+rVV10 on a finer k-mesh": 0.1}, "agreement": "The slab's 2 methods with dispersion agree on the sign, and span 0.02 eV. RPBE, without dispersion, has the same sign as r²SCAN+rVV10.", "zero_point_term_to_add_eV": {"r²SCAN+rVV10": 0.01}}, {"quantity": "desorption energy of what leaves", "definition": "The energy of the products apart less that of the path's end. It includes the surface's relaxation afterwards, and no barrier to it was searched for. The path's end may not be the adsorbed product's lowest form.", "eV": {"r²SCAN+rVV10": 5.0, "rev-vdW-DF2": 4.04, "RPBE": 2.67, "r²SCAN+rVV10 on a finer k-mesh": 4.94}, "agreement": "The slab's 2 methods with dispersion agree on the sign, and span 0.96 eV, or 19% of r²SCAN+rVV10's value. RPBE, without dispersion, has the same sign as r²SCAN+rVV10.", "zero_point_term_to_add_eV": {"r²SCAN+rVV10": -0.03}}], "rate_constants": {"about": "log₁₀ of rates in s⁻¹ over one saddle at one site, by harmonic transition-state theory. Each takes its method's energies, and r²SCAN+rVV10's quantum vibrations of the atoms that the zero-point terms cover, with those under 50 cm⁻¹ raised to that. The spread is that of the methods with dispersion. It isn't the whole error, since tunnelling, other paths, anharmonic motion and the other atoms' entropy are left out. None is given where a barrier is too low for the theory, or from a molecule that the method binds by under 3kT. They haven't been checked against measurements, and aren't rates of growth or etching.", "tables": [{"of": "From the surface before the step over saddle 3. The products lie above this saddle, so the whole step can be far slower.", "rates": [{"celsius": 25, "log10_per_second": {"r²SCAN+rVV10": -3.4, "rev-vdW-DF2": -2.4, "RPBE": -3.5}, "spread_in_decades": 1.0}, {"celsius": 250, "log10_per_second": {"r²SCAN+rVV10": 3.6, "rev-vdW-DF2": 4.2, "RPBE": 3.6}, "spread_in_decades": 0.6}, {"celsius": 600, "log10_per_second": {"r²SCAN+rVV10": 7.4, "rev-vdW-DF2": 7.7, "RPBE": 7.3}, "spread_in_decades": 0.3}]}, {"of": "Backwards from the path's end over saddle 3.", "rates": [{"celsius": 25, "log10_per_second": {"r²SCAN+rVV10": -1.9, "rev-vdW-DF2": -0.6, "RPBE": -1.8}, "spread_in_decades": 1.3}, {"celsius": 250, "log10_per_second": {"r²SCAN+rVV10": 4.5, "rev-vdW-DF2": 5.2, "RPBE": 4.5}, "spread_in_decades": 0.7}, {"celsius": 600, "log10_per_second": {"r²SCAN+rVV10": 7.9, "rev-vdW-DF2": 8.3, "RPBE": 7.9}, "spread_in_decades": 0.4}]}]}, "notes": ["In the surface after the step the other adsorbed F atoms are in the lowest arrangement that was relaxed for this record, so the energies to the gas include their rearranging.", "A separate search found no form of the adsorbed product that lies more than 0.05 eV below the path's end in r²SCAN+rVV10."], "states": {"about": "All of these are r²SCAN+rVV10's, unless a key names another method. An atom's number is its place in the cell, and a bonded neighbour is any atom within about 1.3 times the sum of the covalent radii, which at a saddle can be a mere contact. Energies count from the surface before the step, with any arriving gas far away. An imaginary wavenumber is from DFT's curvature along a direction that the optimiser's model gave, so its size is a lower limit. Where a molecule has no bound empty level, its LUMO is a state of its box. A d band's centre is taken from 10 eV below the Fermi level to 5 eV above. The dipole is the whole cell's, and is positive where its positive end is on top.", "in_order": [{"state": "the surface before the step", "is": "a minimum", "energy_eV": 0.0, "lengths_Å": {"W65–F73": 4.07, "W54–F73": 2.1, "W58–F73": 4.19}, "bonded_neighbours_Å": {"W54": "F73 2.10, 10 W at 2.58 to 3.14", "W58": "F72 2.06, F76 2.11, 9 W at 2.58 to 3.17", "W65": "F66 1.89, F68 2.00, F67 2.00, W53 2.55, W52 2.58, W49 2.90, W56 2.91", "F73": "W54 2.10, W50 2.14"}, "bader_charges_e": {"W54": 0.34, "W58": 0.54, "W65": 1.3, "F73": -0.72}, "work_function_eV": 6.03, "d_band_centres_from_the_fermi_level_eV": {"W54": -0.33, "W58": -0.38, "W65": -0.38}, "dipole_e_Å": -0.59}, {"state": "the path's start", "is": "a minimum", "energy_eV": 0.0, "lengths_Å": {"W65–F73": 4.07, "W54–F73": 2.1, "W58–F73": 4.19}}, {"state": "saddle 1", "is": "a saddle", "energy_eV": 0.22, "lengths_Å": {"W65–F73": 4.07, "W54–F73": 1.93, "W58–F73": 3.77}, "angles_deg": {"W54–F73–W65": 82, "W58–F73–W65": 79}, "imaginary_wavenumber_per_cm": 123, "bonded_neighbours_Å": {"W54": "F73 1.93, 10 W at 2.61 to 3.18", "W58": "F72 2.07, F76 2.11, 9 W at 2.61 to 3.15", "W65": "F66 1.89, F67 2.00, F68 2.00, W52 2.56, W53 2.57, W49 2.91, W56 2.92", "F73": "W54 1.93"}, "bader_charges_e": {"W54": 0.52, "W58": 0.54, "W65": 1.31, "F73": -0.68}, "work_function_eV": 6.11, "dipole_e_Å": -0.64, "other_bonds_since_the_reactants": "W50–F73 parted"}, {"state": "intermediate 1", "is": "a minimum", "energy_eV": 0.11, "lengths_Å": {"W65–F73": 3.93, "W54–F73": 1.88, "W58–F73": 3.34}, "other_bonds_since_the_reactants": "W50–F73 parted"}, {"state": "saddle 2", "is": "a saddle", "energy_eV": 0.29, "lengths_Å": {"W65–F73": 3.8, "W54–F73": 1.96, "W58–F73": 2.57}, "angles_deg": {"W54–F73–W65": 91, "W58–F73–W65": 101}, "imaginary_wavenumber_per_cm": 127, "bonded_neighbours_Å": {"W54": "F73 1.96, 10 W at 2.64 to 3.18", "W58": "F72 2.07, F76 2.12, 9 W at 2.64 to 3.15", "W65": "F66 1.89, F67 2.00, F68 2.00, W52 2.55, W53 2.58, W56 2.91, W49 2.91", "F73": "W54 1.96"}, "bader_charges_e": {"W54": 0.48, "W58": 0.63, "W65": 1.32, "F73": -0.68}, "work_function_eV": 6.12, "dipole_e_Å": -0.65, "other_bonds_since_the_reactants": "W50–F73 parted"}, {"state": "intermediate 2", "is": "a minimum", "energy_eV": 0.23, "lengths_Å": {"W65–F73": 3.87, "W54–F73": 2.05, "W58–F73": 2.19}, "other_bonds_since_the_reactants": "W63–F76 formed, and W50–F73 parted"}, {"state": "saddle 3", "is": "a saddle", "energy_eV": 0.97, "lengths_Å": {"W65–F73": 2.52, "W54–F73": 2.34, "W58–F73": 3.05}, "angles_deg": {"W54–F73–W65": 127, "W58–F73–W65": 133}, "imaginary_wavenumber_per_cm": 210, "bonded_neighbours_Å": {"W54": "F73 2.34, 10 W at 2.66 to 3.14", "W58": "F72 2.08, F76 2.11, 10 W at 2.68 to 3.41", "W65": "F66 1.87, F67 1.97, F68 2.04, F73 2.52, W52 2.51, W53 2.68, W56 2.95, W49 3.01", "F73": "W53 2.15, W54 2.34, W65 2.52"}, "bader_charges_e": {"W54": 0.2, "W58": 0.54, "W65": 1.41, "F73": -0.73}, "work_function_eV": 5.6, "dipole_e_Å": -0.32, "other_bonds_since_the_reactants": "W53–F73 formed, and W50–F73 parted"}, {"state": "the path's end", "is": "a minimum", "energy_eV": 0.08, "lengths_Å": {"W65–F73": 1.98, "W54–F73": 3.48, "W58–F73": 3.58}, "bonded_neighbours_Å": {"W54": "10 W at 2.62 to 3.09", "W58": "F72 2.07, F76 2.11, 9 W at 2.63 to 3.16", "W65": "F66 1.85, F67 1.96, F68 1.97, F73 1.98, W52 2.50, W53 2.89, W56 3.06, W49 3.08", "F73": "W65 1.98, W53 2.13"}, "bader_charges_e": {"W54": 0.07, "W58": 0.54, "W65": 1.7, "F73": -0.69}, "work_function_eV": 5.34, "dipole_e_Å": -0.15, "other_bonds_since_the_reactants": "W53–F73 formed, and W50–F73 parted"}, {"state": "the surface after the step", "is": "a minimum", "bonded_neighbours_Å": {"W54": "F75 2.11, 10 W at 2.58 to 3.19", "W58": "F70 2.11, 10 W at 2.58 to 3.19"}, "bader_charges_e": {"W54": 0.27, "W58": 0.27}, "work_function_eV": 5.33, "dipole_e_Å": -0.14}, {"state": "the leaving gas", "is": "a molecule of WF₄", "lengths_Å": {"W65–F73": 1.82}, "bonded_neighbours_Å": {"W65": "F68 1.82, F73 1.82, F67 1.82, F66 1.82", "F73": "W65 1.82"}, "bader_charges_e": {"W65": 2.45, "F73": -0.61}, "homo_lumo_gap_eV": {"r²SCAN+rVV10": 2.07}}]}, "structures": {"about": "Positions in Å of the reacting groups and the atoms that hold them, with the vacuum along +z. The minima and saddles are r²SCAN+rVV10's. The slab is periodic in its plane, so two bonded atoms may be printed a cell apart.", "the path's start": "W49 3.68 5.14 12.65; W50 2.76 7.84 12.63; W52 4.54 2.57 12.56; W53 6.40 5.16 12.55; W54 5.48 7.68 12.63; W56 7.24 2.54 12.70; W58 8.06 7.67 12.73; W65 5.47 3.90 14.57; F66 5.49 3.98 16.46; F67 3.83 5.02 14.79; F68 7.09 2.76 14.83; F73 4.15 7.74 14.25", "saddle 1": "W49 3.68 5.19 12.65; W50 2.75 7.82 12.57; W52 4.54 2.58 12.56; W53 6.40 5.16 12.54; W54 5.46 7.70 12.71; W56 7.25 2.54 12.70; W58 8.07 7.67 12.71; W65 5.45 3.88 14.56; F66 5.38 3.80 16.45; F67 3.84 5.04 14.79; F68 7.09 2.77 14.83; F73 4.77 7.89 14.51", "saddle 2": "W49 3.70 5.22 12.68; W50 2.79 7.79 12.55; W52 4.54 2.58 12.56; W53 6.41 5.13 12.52; W54 5.46 7.74 12.69; W56 7.26 2.53 12.69; W58 8.10 7.66 12.73; W65 5.47 3.86 14.56; F66 5.40 3.77 16.45; F67 3.87 5.02 14.82; F68 7.11 2.75 14.82; F73 6.23 7.58 14.49", "saddle 3": "W49 3.63 5.22 12.63; W50 2.76 7.80 12.56; W52 4.55 2.63 12.57; W53 6.45 5.16 12.55; W54 5.43 7.69 12.63; W56 7.27 2.54 12.72; W58 8.12 7.70 12.69; W65 5.40 3.81 14.61; F66 4.89 2.61 15.96; F67 3.87 5.02 14.85; F68 7.14 2.78 14.84; F73 6.04 6.24 14.36", "the path's end": "W49 3.67 5.24 12.68; W50 2.76 7.80 12.56; W52 4.55 2.62 12.55; W53 6.42 5.16 12.60; W54 5.46 7.72 12.55; W56 7.28 2.50 12.68; W58 8.08 7.67 12.73; W65 5.28 3.59 14.73; F66 4.40 2.38 15.82; F67 3.87 4.94 14.94; F68 7.02 2.68 14.94; F73 6.46 5.19 14.73"}, "notes_on_the_results": {"doubts": ["The single point of the leaving gas has a force of 0.16 eV/Å, where the run that made its structure had 0.00."]}, "run_times": ["search for an adatom's site with the learned potential PET-MAD and D3(BJ), 2 runs (77 atoms): 509 to 801 s each on 16 vCPUs (AMD EPYC).", "r²SCAN+rVV10 relaxation, with the learned potential PET-MAD choosing the steps, 15 runs (72 to 77 atoms): 94 to 526 s each on 16 vCPUs (AMD EPYC, AMD EPYC 9755, Intel Xeon, Intel Xeon 6975P-C).", "r²SCAN+rVV10 single point, with a search for lower electronic states, 23 runs (72 to 77 atoms): 495 to 1,493 s each on 16 vCPUs (AMD EPYC, AMD EPYC 9755, Intel Xeon, Intel Xeon 6975P-C).", "r²SCAN+rVV10 relaxations of a molecule in the DFT code, from several shapes and spins (5 atoms): 624 s on 8 vCPUs (AMD EPYC).", "starts for a second search with the learned potential PET-MAD and D3(BJ), 2 runs (77 atoms): 213 to 357 s each on 8 vCPUs (AMD EPYC, Intel Xeon).", "searches for saddles and their ends with a learned potential, and not DFT, 9 runs (77 atoms): 36 to 154 s each on one shared H100.", "single points on a second search's paths with the learned potential PET-MAD and D3(BJ), 2 runs (77 atoms): 61 to 114 s each on 4 vCPUs (AMD EPYC, Intel Xeon).", "search for the step's paths with the learned potential PET-MAD and D3(BJ), 2 runs (77 atoms): 887 to 1,967 s each on 16 vCPUs (Intel Xeon).", "r²SCAN+rVV10 search for saddles and their ends in the DFT code, with the learned potential PET-MAD choosing the steps, 3 runs (77 atoms): 1,618 to 7,050 s each on 16 vCPUs (AMD EPYC, AMD EPYC 9755, Intel Xeon).", "relaxations with the learned potential PET-MAD and D3(BJ) (72 atoms): 470 s on 8 vCPUs (AMD EPYC).", "r²SCAN+rVV10 relaxation of a molecule in the DFT code, with the learned potential PET-MAD choosing the steps, 2 runs (5 atoms): 25 to 33 s each on 8 vCPUs (AMD EPYC).", "r²SCAN+rVV10 single point of a molecule in the DFT code, with a search for lower electronic states, 3 runs (5 atoms): 215 to 237 s each on 8 vCPUs (AMD EPYC, Intel Xeon).", "rev-vdW-DF2 single point of a molecule in the DFT code, with a search for lower electronic states (5 atoms): 39 s on 8 vCPUs (Intel Xeon).", "RPBE single point of a molecule in the DFT code, with a search for lower electronic states (5 atoms): 22 s on 8 vCPUs (Intel Xeon).", "rev-vdW-DF2 single point, with a search for lower electronic states, 2 runs (77 atoms): 618 to 895 s each on 16 vCPUs (AMD EPYC 9755, Intel Xeon Platinum 8375C).", "RPBE single point, with a search for lower electronic states, 2 runs (77 atoms): 643 to 647 s each on 16 vCPUs (AMD EPYC 9755).", "r²SCAN+rVV10 single point, with a search for lower electronic states, 2 runs (77 atoms): 1,167 to 1,353 s each on 32 vCPUs (AMD EPYC 9755, Intel Xeon 6975P-C).", "rev-vdW-DF2 single points on 3 structures in the DFT code, with a search for lower electronic states (77 atoms): 984 s on 16 vCPUs (AMD EPYC).", "RPBE single points on 3 structures in the DFT code, with a search for lower electronic states (77 atoms): 732 s on 16 vCPUs (AMD EPYC).", "r²SCAN+rVV10 single points on 3 structures in the DFT code, with a search for lower electronic states (77 atoms): 2,914 s on 32 vCPUs (AMD EPYC).", "r²SCAN+rVV10 force constants by finite differences in the DFT code, 7 runs (72 to 77 atoms): 895 to 6,783 s each on 16 vCPUs (AMD EPYC, AMD EPYC 9755, Intel Xeon, Intel Xeon Platinum 8259CL, Intel Xeon Platinum 8488C).", "r²SCAN+rVV10 force constants by finite differences in the DFT code (5 atoms): 149 s on 8 vCPUs (Intel Xeon).", "search for paths from an adatom's other sides with the learned potential PET-MAD and D3(BJ) (77 atoms): 1,122 s on 16 vCPUs (AMD EPYC).", "relaxations with a learned potential, and not DFT (77 atoms): 1 s on one shared H100.", "r²SCAN+rVV10 rough relaxation of a proposed saddle across its mode in the DFT code, with the learned potential PET-MAD choosing the steps, 8 runs (77 atoms): 168 to 324 s each on 16 vCPUs (AMD EPYC 9755).", "r²SCAN+rVV10 rough relaxation of a proposed minimum in the DFT code, with the learned potential PET-MAD choosing the steps, 6 runs (77 atoms): 153 to 207 s each on 16 vCPUs (AMD EPYC 9755).", "rev-vdW-DF2 single points on 5 structures in the DFT code, with a search for lower electronic states (77 atoms): 2,999 s on 16 vCPUs (AMD EPYC 9755).", "RPBE single points on 5 structures in the DFT code, with a search for lower electronic states (77 atoms): 3,348 s on 16 vCPUs (AMD EPYC 9755).", "r²SCAN+rVV10 single points on 5 structures in the DFT code, with a search for lower electronic states (77 atoms): 5,601 s on 32 vCPUs (AMD EPYC 9755)."]}